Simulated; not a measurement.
{"formula": "YMoN3", "space_group": "P2_1/m", "property": "orbital make-up of the electronic states", "method": {"name": "r²SCAN, with Löwdin's projections of the states", "program": "our DFT code", "known_error": "In our tests on 61 crystals, our DFT code and VASP agreed within 0.05 eV on a centre and 1 point on a share nine times in ten, but another choice of orbitals often changes a share by 10 to 60% of itself, and typically moves a centre by 0.1 eV, or by 0.3 for an early metal's d and 0.7 for a metal's p."}, "notes": ["Our DFT code projects the states on free atoms' orbitals, made orthogonal by Löwdin's method, and our own script averages over energy, so counts and shares are approximate.", "A shell's centre is the mean energy of the middle 80% of its filled states, over all its element's atoms, and its marks are the means around their 10% and 90% points. Its count includes its share of the bonds, so a formally empty shell has one too.", "What a shell has below the lowest energy that is counted, as in the 2s bands of N, O and F, is left out, so its count can be short.", "Energies are from the valence-band top, and states are counted down to −12 eV. A shell may have gaps between its marks, so its centre is a mean and needn't be a level. Weight in a distant band can pull a mark far out, and the centre too.", "The shares of the highest filled and the lowest empty state are means over any states that are degenerate with them. Those within 0.3 eV can differ, since a flatter band nearby can outweigh that state.", "The rest of the states lies in shells that aren't named, such as most elements' outer s, or in no orbital, as between the atoms. Most metals' empty p shells aren't projected on, so their neighbours' counts and shares take in part of that weight.", "The d shell of Y is wide enough to take in part of the neighbours' states, so its weight in the filled states can be too high.", "The remaining notes are on the crystal's structure and ground state.", "The gap in r²SCAN is typically 20 to 30% too narrow, by our tests."], "structure": {"cell": {"a": 5.565, "b": 3.661, "c": 8.011, "beta": 109.86}, "sites": [["Y", "2e", 0.2186, 0.25, 0.1839], ["Mo", "2e", 0.1603, 0.25, 0.6749], ["N", "2e", 0.0766, 0.25, 0.8789], ["N", "2e", 0.497, 0.25, 0.7317], ["N", "2e", 0.9938, 0.25, 0.3905]], "relaxed_in": "r²SCAN", "starting_structure": "a calculated one from the Alexandria database"}, "values": {"filled_shells": {"Y 4d": {"electrons_per_atom": 1.3, "centre_eV": -2.66, "lower_mark_eV": -4.3, "upper_mark_eV": -1.0}, "Mo 4d": {"electrons_per_atom": 3.7, "centre_eV": -3.9, "lower_mark_eV": -5.2, "upper_mark_eV": -2.0}, "N 2p": {"electrons_per_atom": 4.0, "centre_eV": -2.46, "lower_mark_eV": -4.8, "upper_mark_eV": -0.6}}, "shares_within_0.3_eV_of_the_valence_band_top_percent": {"N 2p": 89, "Y 4d": 3, "Mo 4d": 3, "the rest": 4}, "shares_within_0.3_eV_of_the_conduction_band_bottom_percent": {"Mo 4d": 64, "N 2p": 18, "Y 4d": 16, "the rest": 2}, "shares_of_the_highest_filled_state_percent": {"N 2p": 91, "Y 4d": 4, "Mo 4d": 2, "the rest": 3}, "shares_of_the_lowest_empty_state_percent": {"Mo 4d": 66, "Y 4d": 19, "N 2p": 15, "the rest": 1}}, "ground_state": {"method": "r²SCAN", "program": "our DFT code", "energy_above_hull_meV_per_atom": 17, "magnetic_order": "none"}, "notes_on_the_results": {"notes": ["The remaining notes are on the crystal's structure and ground state.", "The crystal lies 17 meV per atom above another structure of this formula, one from the Materials Project in space group C2/c."]}, "run_times": {"this_property": ["Our DFT code, r²SCAN single point with density of states (10 atoms, 140 k-points, 1,320-point k-mesh for the density of states): 16 s on 16 vCPUs (AMD EPYC)."]}}